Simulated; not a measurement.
{"step": "Al(CH3CH(CH2)CH3)2* + CuCl* → Al(CH3CH(CH2)CH3)2Cl* + Cu*", "abbreviations": {"CH3CH(CH2)CH3": "isobutyl, C4H9"}, "face": "η₂-CuAl(001)", "about": "Part of a network of reactions for the thermal atomic layer deposition of CuAl on itself. The slab was cut from the crystal at rev-vdW-DF2's lattice (a = 12.064, b = 4.085, c = 6.914 Å), and is 11.3 Å thick, with its lowest 70% of atoms held and Al and Cu outermost. That cell is monoclinic, with β = 124.9°. In rev-vdW-DF2 it had the lowest surface energy of 43 endings of 6 low-index faces that aren't polar, each in its smallest cell, at chemical potentials midway between those of the film's equilibria with its two neighbouring solids. In rev-vdW-DF2's tests of this slab with Cl, CO and an adatom, a finer k-mesh than the energies' moved an energy of adsorption by up to 0.02 eV (1.6%), a wider cell (where the site was the same) by 0.01 eV (1.1%), and more held layers by 0.05 eV (3.6%), where the percentages are of those energies' mean size. The film is taken to be this form of the crystal, though it may grow in another, or be amorphous.", "method": "Plane-wave PAW DFT in our DFT code. rev-vdW-DF2 made the structures and vibrations, from starts that learned potentials proposed, and r²SCAN+rVV10, optB88-vdW and RPBE are single points on those structures. optB88-vdW is close kin to rev-vdW-DF2, so their agreement shows little, and RPBE has no dispersion, so it binds large fragments too weakly. A star marks what is adsorbed. Each fragment is alone in its cell on a clean face, where a film that grows is crowded and rough. Energies are electronic, with no zero-point energy unless they say so. The slab is Al72Cu66, with its lowest 96 atoms held, in a cell of 1.48 nm² by 30 Å, with a dipole correction. Its k-mesh is 2×2 shifted for structures and 3×3 shifted for energies, which are extrapolated from a Gaussian smearing of 0.2 eV. Each energy had a search for lower electronic states. rev-vdW-DF2's also tested for a magnet, and the other methods have spin only where it found one. Wavenumbers are with the slab held still, so by the reduced mass the stretch of a bond to one of its atoms is too low, by up to about half where that atom is much the lighter. Reactants and products are each at their lowest found, and apart, from runs that aren't among those timed here. For a metal complex that any cycle doses, a whole silane, H2, O2, O3 and N2O, that is only among the forms in which it lands from the gas. Atoms count as bonded within 1.22 times the sum of their covalent radii plus 0.1 Å, and hollows of different stacking aren't told apart.", "search": "The learned potential PET-MAD began 18 scans and 40 guesses with the bonds half made, and refined the lowest, which it also tried at 24 other places. Another learned potential climbed from 32 copies of the lowest tops. DFT tried 4 of the lowest paths, and a lower one may exist. Moves between sites and conformers are taken to be faster than the step. One calculator jumped between all these structures, which is the likely cause of any warning on its trajectory's energy.", "known_errors": ["Against 15 barriers of small molecules on Ru, Rh, Ir and NiAl, derived from measurements (three are those of functionals that match molecular beams, one of them RPBE), the mean absolute error was 0.41 eV (46% of the mean size) in rev-vdW-DF2, 0.50 (55%) in r²SCAN+rVV10, 0.35 (39%) in optB88-vdW and 0.16 (18%) in RPBE. On average rev-vdW-DF2 put the 7 from the gas 0.56 eV (77%) too low, the 5 splittings on the surface 0.29 eV (31%) too low and the 3 recombinations 0.28 eV (22%) too high. In rev-vdW-DF2, 29 differences between them of over 0.2 eV (0.87 on average) were 58% off, and 86% had the right sign. So rev-vdW-DF2 missed our pass mark (0.2 eV and 25%, with differences under 50% off and 85% right in sign). RPBE met it. Trends between faces are barely tested. No measured case had a halogen, a precursor or a large ligand, or was on Mo or a silicide.", "In all 26 whole reactions that were checked against tabulated enthalpies (of metal halides, carbonyls and RuO₄), all four methods put the way from the gaseous precursor to the film too far uphill, by a mean 1.6 to 1.9 eV a molecule (47% to 57% of the mean size). Their spread doesn't show this error, and how it's shared among the steps is unknown.", "A random 162 steps were searched again on PET-MAD alone, about three times as hard and from another seed. In rev-vdW-DF2 its top was over 0.1 eV lower (about 14% of a typical barrier) in 24, and that much higher in 11. Only 10 of the lower ones were converged saddles that lead to the products, and those were at most 0.5 eV lower.", "As a test of the program alone, VASP made r²SCAN+rVV10 single points on the same structures for 1099 steps of smaller fragments without spin. Its barriers differed from our DFT code's by a mean 0.004 eV (0.6% of their mean size), and by at most 0.03."], "outcome": "The top is a saddle that was converged on DFT's forces, with a negative curvature along its mode. DFT relaxations from its two sides gave the structures before and after it. Those could stop at 0.05 eV/Å, so either may be a shelf and no true minimum.", "top_above_the_reactants_eV": {"rev-vdW-DF2": 0.32, "r²SCAN+rVV10": 0.33, "optB88-vdW": 0.29, "RPBE": 0.34, "range": "0.05 eV, 16% of their mean size (0.04 eV without RPBE)"}, "reaction_energy_eV": {"rev-vdW-DF2": 0.01, "r²SCAN+rVV10": 0.18, "optB88-vdW": -0.1, "RPBE": 0.12, "range": "0.28 eV, 273% of their mean size (0.28 eV without RPBE)", "signs": "differ"}, "rates": {"about": "By transition-state theory, at kT/h over the highest in free energy of the top and the two sides, with no tunnelling, diffusion or count of equivalent paths. Where two fragments meet, a constant is per site, and is to be multiplied by both coverages. The adsorbate's atoms vibrate harmonically on a rigid slab, with imaginary modes and those under 50 cm⁻¹ raised to that, which understates the entropy of what is loosely bound.", "°C": [200, 300, 400], "forward": {"rev-vdW-DF2_zero_point_change_to_the_top_eV": -0.01, "rev-vdW-DF2_prefactor_over_the_top_at_300_°C_per_s": "5.5e+12", "log10_rate_constant_per_s": {"rev-vdW-DF2": [9.3, 10.0, 10.4], "r²SCAN+rVV10": [9.3, 9.9, 10.4], "optB88-vdW": [9.7, 10.2, 10.6], "RPBE": [9.2, 9.8, 10.3], "range": [0.5, 0.4, 0.3], "range_without_RPBE": [0.4, 0.3, 0.2]}}, "backward": {"rev-vdW-DF2_zero_point_change_to_the_top_eV": 0.02, "rev-vdW-DF2_prefactor_over_the_top_at_300_°C_per_s": "9.0e+12", "log10_rate_constant_per_s": {"rev-vdW-DF2": [9.4, 10.1, 10.5], "r²SCAN+rVV10": [11.2, 11.5, 11.8], "optB88-vdW": [8.5, 9.3, 9.9], "RPBE": [10.4, 10.9, 11.2], "range": [2.7, 2.2, 1.9], "range_without_RPBE": [2.7, 2.2, 1.9]}}}, "in_rev-vdW-DF2": {"apart": {"Al(CH3CH(CH2)CH3)2*": "Al to 3 Al and 2 Cu; C to 1 Al", "CuCl*": "Cu to 3 Al and 2 Cu; Cl to 1 Al", "Al(CH3CH(CH2)CH3)2Cl*": "Al to 1 Al and 1 Cu; Cl to 1 Al", "Cu*": "Cu to 3 Al and 2 Cu"}, "along_the_path": {"before": {"eV_against_the_top_on_the_structures_mesh": -0.01, "parting_Cu28–Cl29_Å": 2.38, "forming_Al1–Cl29_Å": 3.71, "bonded": "Al to 2 Al and 1 Cu; C to 1 Al; Cu to 3 Al and 2 Cu; Cl to 1 Al"}, "top": {"eV_against_the_top_on_the_structures_mesh": 0.0, "parting_Cu28–Cl29_Å": 2.48, "forming_Al1–Cl29_Å": 3.15, "bonded": "Al to 2 Al and 1 Cu; C to 1 Al; Cu to 3 Al and 2 Cu; Cl to 1 Al"}, "after": {"eV_against_the_top_on_the_structures_mesh": -0.16, "parting_Cu28–Cl29_Å": 3.17, "forming_Al1–Cl29_Å": 2.33, "bonded": "Al to 1 Al and 1 Cu; C to 1 Al; Cu to 3 Al and 2 Cu; Cl to 1 Al"}}, "at_the_top": {"bonds_to_the_slab_Å": {"Al1–Cu(s)": [2.33], "Al1–Al(s)": [2.67, 3.06], "C2–Al(s)": [2.29], "Cu28–Al(s)": [2.47, 2.49, 2.55], "Cu28–Cu(s)": [2.52, 2.55], "Cl29–Al(s)": [2.35]}, "own_bonds_Å": {"Al1–C2": 2.14, "C2–C5": 1.54, "C5–C7": 1.53, "C5–C11": 1.53, "Al1–C15": 1.98, "C15–C18": 1.54, "C18–C20": 1.53, "C18–C24": 1.53, "Cu28–Cl29": 2.48}, "bader_charge_e": -0.94, "bader_charges_e": {"Al1": 1.93, "C2": -0.88, "C5": 0.08, "C7": 0.02, "C11": 0.01, "C15": -0.68, "C18": 0.08, "C20": 0.03, "C24": 0.01, "Cu28": -0.49, "Cl29": -0.78}, "work_function_eV": {"clean": 4.1, "with_it": 3.99}, "d_band_centre_of_the_bonded_atoms_when_clean_eV": -3.58, "largest_move_of_a_slab_atom_Å": 0.34, "wavenumbers_cm-1": "46i 38 43 54 58 61 72 82 83 102 112 121 127 143 145 181 196 208 225 235 250 268 278 294 350 357 371 395 421 512 529 608 649 795 802 891 898 926 929 937 942 972 994 1042 1054 1136 1149 1153 1167 1180 1181 1292 1300 1305 1307 1345 1346 1351 1364 1369 1383 1425 1429 1435 1436 1446 1447 1450 1451 2776 2825 2844 2856 2907 2912 2919 2923 2929 2950 2967 2980 2983 2988 2993 2993 2999 3000", "structure_Å": "Al1 0.00 0.00 2.08; C2 2.06 -0.51 2.33; H3 1.87 0.23 3.16; H4 2.87 0.04 1.81; C5 2.66 -1.78 2.97; H6 3.03 -2.41 2.14; C7 3.86 -1.43 3.86; H8 3.54 -0.81 4.72; H9 4.34 -2.33 4.25; H10 4.61 -0.85 3.29; C11 1.62 -2.60 3.74; H12 1.20 -2.03 4.58; H13 0.79 -2.92 3.08; H14 2.08 -3.51 4.15; C15 -1.14 -0.30 3.67; H16 -0.74 0.22 4.56; H17 -1.06 -1.38 3.89; C18 -2.62 0.09 3.45; H19 -2.92 -0.24 2.43; C20 -3.54 -0.62 4.44; H21 -3.29 -0.34 5.48; H22 -4.60 -0.35 4.27; H23 -3.46 -1.71 4.36; C24 -2.81 1.60 3.52; H25 -3.85 1.89 3.31; H26 -2.16 2.14 2.80; H27 -2.55 1.98 4.52; Cu28 0.32 5.13 1.19; Cl29 0.83 3.03 2.40; Al(s) 1.58 -0.91 0.13; Cu(s) -0.54 0.50 -0.13; Al(s) -1.16 -1.86 -0.05; Cu(s) 0.25 5.06 -1.33; Al(s) 0.25 2.80 0.14; Al(s) -1.07 6.80 -0.02; Cu(s) -1.80 4.37 -0.01; Al(s) 2.46 5.89 0.22"}}, "notes": ["Whatever has over nine atoms other than H is in a wider cell than the rest. Each energy is taken against its own cell's clean slab."], "run_times": ["a search for a fragment's poses with the learned potential PET-MAD (165 atoms): 1,478 s on 16 vCPUs (AMD EPYC).", "a search for a step's saddles with the learned potential PET-MAD (167 atoms): 5,154 s on 16 vCPUs (Intel Xeon).", "rev-vdW-DF2 search for a saddle and its ends in our DFT code, with the learned potential PET-MAD choosing the steps, 2 runs (167 atoms): 1,564 to 1,985 s each on 16 vCPUs (AMD EPYC, Intel Xeon).", "rev-vdW-DF2 relaxation of a slab in our DFT code (138 atoms): 83 s on 16 vCPUs (AMD EPYC).", "rev-vdW-DF2 single point on a slab in our DFT code, with a search for lower electronic states, 3 runs (138 to 167 atoms): 58 to 892 s each on 16 vCPUs (AMD EPYC, Intel Xeon).", "r²SCAN+rVV10 single point on a slab in our DFT code, with a search for lower electronic states, 2 runs (138 to 167 atoms): 311 to 488 s each on 16 vCPUs (AMD EPYC, Intel Xeon).", "optB88-vdW single point on a slab in our DFT code, with a search for lower electronic states, 2 runs (138 to 167 atoms): 103 to 238 s each on 16 vCPUs (AMD EPYC, Intel Xeon).", "RPBE single point on a slab in our DFT code, with a search for lower electronic states, 2 runs (138 to 167 atoms): 161 to 166 s each on 16 vCPUs (Intel Xeon).", "searches for saddles and their ends with a learned potential, and not DFT (167 atoms): 29 s on one shared H100.", "rev-vdW-DF2 force constants of an adsorbate by finite differences in our DFT code, 5 runs (167 atoms): 1,549 to 2,773 s each on 16 vCPUs (AMD EPYC, Intel Xeon)."]}